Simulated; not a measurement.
{"property": "how strain changes a hop's barrier", "host": "orthorhombic Si2N2O", "formula": "Si2N2O", "defect": "an interstitial C", "symbol": "C_i", "method": "Plane-wave PAW DFT, in a supercell of 160 sites with one k-point away from Γ, Gaussian smearing of 0.01 eV and no symmetry, at 0 K and without vibrations, dispersion or spin–orbit coupling. The starts are the lowest form and the highest saddle of the lowest path for long-range travel that a search with elastic bands had found in r²SCAN, without strain and with an older build. r²SCAN relaxed the atoms to 0.005 eV/Å without strain, and to 0.01 at each strain of the series. The saddle, to twice those forces, came from a minimum-mode search that tested its curvature and order once but not its ends, and was mostly followed by relaxations across that mode and our own Newton steps along it. HSE06 and PBEsol each moved the atoms again, without strain. Each method has its own lattice and elastic constants, and its cutoff's middle is 570 eV in r²SCAN, 510 eV in HSE06 and 510 eV in PBEsol. Each relaxed cell was searched for lower electronic states. A strained one starts from the unstrained structure and magnetic order, so another form may come lower under strain. Dipoles come from the stress less the perfect supercell's, averaged over the defect's own symmetry.", "known_error": "This kind missed its check against measurements. The main methods missed five measured migration volumes, all small, by 93% of their mean size on average. Only one was in a host with a gap, germanium, where r²SCAN has the right sign but over twice the size. No saddle's anisotropy was checked. A migration volume can depend on the supercell's size, mostly in oxides and Ge. In r²SCAN a larger supercell changed 13 of 77 migration volumes by over 10% and 0.5 Å³, with a median of 19% among those. Ten of them were among the 32 in oxides, and two among the five in Ge.", "definitions": "Strain and stress are positive in tension. The conventional cell's a lies along x and its b in the plane of x and y, and tensors are listed as xx, yy, zz, yz, xz and xy. The elastic dipole is minus the formation energy's slope in the strain, with the atoms' chemical potentials fixed. The relaxation volume is that energy's slope in the pressure, where 1 Å³ is 6.24 meV/GPa. It's the crystal's change of volume at a fixed number of sites. An atom's listed neighbours are only its nearest, and may leave out bonds that are over about a tenth longer. The barrier is the saddle's energy over the lowest form's, which needn't lie beside it, and leaves out the defect's formation. The migration dipole is the saddle's less the mean over the lowest form's orientations, and a positive migration volume means that pressure raises the barrier. Under biaxial strain the crystal is a film on the named plane with a free face, and under uniaxial stress a bar along the named direction with free sides, both by linear elasticity.", "notes": ["Another path's top lay within 0.15 eV of this saddle, and could come lower under strain.", "This charge needn't be the stable one at a given Fermi level.", "In HSE06 the program doubted the state or energy of the saddle (replaced_spins).", "In r²SCAN the search for lower electronic states lowered the saddle by 0.05 eV, and the values are for that lower state."], "host_crystal": {"space_group": "Cmc2_1", "a_b_c_Å": {"r²SCAN": [8.885, 5.501, 4.856], "HSE06": [8.887, 5.506, 4.857], "PBEsol": [8.92, 5.517, 4.864]}, "volume_per_atom_Å3": {"r²SCAN": 11.87, "HSE06": 11.88, "PBEsol": 11.97}, "bulk_modulus_GPa": {"r²SCAN": 134, "HSE06": 143, "PBEsol": 123}, "elastic_constants_in_r²SCAN_GPa": {"C11": 322, "C12": 78, "C13": 51, "C22": 245, "C23": 31, "C33": 338, "C44": 144, "C55": 64, "C66": 79}, "band_gap_eV": {"r²SCAN": 5.63, "HSE06": 6.59, "PBEsol": 4.95}, "gap_under_pressure_meV_per_GPa": {"r²SCAN": 66.4, "HSE06": 57.8, "PBEsol": 64.8}}, "lowest_form": {"charge": 0, "net_spin_μB": 0, "structure_in_r²SCAN": {"point_group_within_0.1_Å": "m", "in_words": "One C has 1 O at 1.23 Å and 2 Si at 1.88 Å, and lies 0.38 Å from a site of O, which in the perfect crystal has 2 neighbours at a mean 1.62 Å. One O lies between the sites, with 1 C at 1.23 Å.", "nearest_atoms_Å": ["O 0.00 -0.62 -0.02", "C 0.00 0.62 0.02", "Si 1.74 1.32 0.19", "Si -1.74 1.32 0.19"]}, "Bader_charges_and_volumes_in_r²SCAN": "C -0.39 e and 13.1 Å³; O -1.12 e and 14.7 Å³; the perfect host's N -2.41 e and 17.5 Å³; the perfect host's O -1.70 e and 17.9 Å³; the perfect host's Si +3.26 e and 3.0 Å³", "elastic_dipole_eV": {"r²SCAN": [10.8, 5.9, 3.0, 1.0, 0.0, 0.0], "HSE06": [11.1, 5.7, 3.0, 1.1, 0.0, 0.0], "PBEsol": [9.6, 5.3, 2.7, 0.9, 0.0, 0.0]}, "relaxation_volume_Å3": {"r²SCAN": 7.5, "HSE06": 6.9, "PBEsol": 7.3}}, "saddle": {"charge": 0, "net_spin_μB": 0, "structure_in_r²SCAN": {"point_group_within_0.1_Å": "1", "in_words": "One C lies between the sites, with 1 N at 1.58 Å and 1 Si at 1.89 Å. The host's other largest moves are O by 0.69 Å.", "nearest_atoms_Å": ["C 0.00 0.00 0.00", "N -1.43 -0.14 0.65", "Si -0.31 1.20 1.43", "O 1.23 0.90 1.86"]}, "Bader_charges_and_volumes_in_r²SCAN": "C -0.65 e and 15.1 Å³", "elastic_dipole_eV": {"r²SCAN": [12.1, 8.4, 8.1, 3.6, 4.9, 0.8], "HSE06": [12.7, 7.8, 7.1, 4.2, 5.1, 1.1], "PBEsol": [15.2, 6.4, 4.9, 4.9, 5.2, 2.3]}, "relaxation_volume_Å3": {"r²SCAN": 11.1, "HSE06": 9.9, "PBEsol": 10.7}}, "hop": {"largest_moves_between_its_ends": "C by (-1.7, -0.3, 1.1) Å, N by (-1.0, -0.6, 0.1) Å and O by (-0.3, -0.7, 0.5) Å", "barrier_eV": {"r²SCAN": 3.49, "HSE06": 3.61, "PBEsol": 3.43}, "migration_dipole_eV": {"r²SCAN": [1.3, 2.5, 5.1, 3.6, 4.9, 0.8], "HSE06": [1.6, 2.1, 4.1, 4.2, 5.1, 1.1], "PBEsol": [5.5, 1.1, 2.2, 4.9, 5.2, 2.3]}, "migration_volume_Å3": {"r²SCAN": 3.6, "HSE06": 2.9, "PBEsol": 3.4}, "slopes_of_the_barrier": {"meV_per_%_of_biaxial_strain": {"(0 0 1)": {"r²SCAN": -25, "HSE06": -25, "PBEsol": -61}}, "meV_per_%_of_strain_under_uniaxial_stress": {"[1 0 0]": {"r²SCAN": 1, "HSE06": -4, "PBEsol": -49}}}, "classical_rates_with_an_assumed_prefactor_of_1e13_per_s": {"at_400_°C": {"log10_of_hops_per_s": {"r²SCAN": -13.2, "HSE06": -14.0, "PBEsol": -12.6}, "factor_at_1_GPa_of_pressure": {"r²SCAN": 0.68, "HSE06": 0.73, "PBEsol": 0.69}, "range_of_the_methods_in_decades": 1.3}}}, "agreement_of_the_methods": "Each of the defect's volumes and slopes has 3 methods. Of the 5 that aren't close to zero, they differ on the sign of 1 (the uniaxial slope for the barrier on [1 0 0]), and their range is a median 18% of the largest size.", "series_in_r²SCAN": {"hydrostatic_pressure": {"volume_change_%": [-1.5, 0.0, 1.5], "pressure_GPa": [1.95, 0.0, -2.08], "lowest_form": {"change_in_formation_energy_meV": [97, 0, -92], "mean_distance_from_C_to_its_1_nearest_O_Å": [1.233, 1.233, 1.233]}, "saddle": {"change_in_formation_energy_meV": [147, 0, -128], "mean_distance_from_C_to_its_1_nearest_N_Å": [1.553, 1.577, 1.614]}, "barrier_eV": [3.544, 3.494, 3.457]}, "biaxial_strain_on_(0 0 1)": {"strain_%": [-2.0, -1.0, 0.0, 1.0, 2.0], "stress_GPa": [-6.44, -3.37, 0.0, 3.68, 7.53], "volume_change_per_unit_strain": 1.76, "lowest_form": {"change_in_formation_energy_meV": [334, 162, 0, -160, -322], "mean_distance_from_C_to_its_1_nearest_O_Å": [1.233, 1.233, 1.233, 1.233, 1.232]}, "saddle": {"change_in_formation_energy_meV": [433, 203, 0, -175, -358], "mean_distance_from_C_to_its_1_nearest_N_Å": [1.522, 1.541, 1.577, 1.614, 1.634]}, "barrier_eV": [3.593, 3.535, 3.494, 3.478, 3.458]}, "uniaxial_stress_along_[1 0 0]": {"strain_%": [-1.0, 0.0, 1.0], "stress_GPa": [-2.91, 0.0, 2.94], "volume_change_per_unit_strain": 0.57, "lowest_form": {"change_in_formation_energy_meV": [84, 0, -89], "mean_distance_from_C_to_its_1_nearest_O_Å": [1.234, 1.233, 1.233]}, "saddle": {"change_in_formation_energy_meV": [91, 0, -86], "mean_distance_from_C_to_its_1_nearest_N_Å": [1.539, 1.577, 1.608]}, "barrier_eV": [3.5, 3.494, 3.497]}}, "run_times": ["r²SCAN relaxation and search for lower states of the perfect supercell, in the DFT code (160 atoms): 101 s on 8 vCPUs (AMD EPYC).", "r²SCAN relaxation and search for lower states, in the DFT code (161 atoms): 241 s on 8 vCPUs (Intel Xeon).", "r²SCAN relaxations and searches for lower states under strain of the perfect supercell, in the DFT code, 3 runs (160 atoms): 156 to 574 s each on 8 vCPUs (AMD EPYC).", "r²SCAN relaxations and searches for lower states under strain, in the DFT code (161 atoms): 1,581 s on 8 vCPUs (Intel Xeon).", "r²SCAN saddle search and search for lower states, in the DFT code (161 atoms): 3,050 s on 8 vCPUs (AMD EPYC).", "r²SCAN saddle searches and searches for lower states under strain, in the DFT code (161 atoms): 20,276 s on 8 vCPUs (Intel Xeon).", "HSE06 relaxation and search for lower states of the perfect supercell, in the DFT code (160 atoms): 24 s on one H200.", "HSE06 relaxation and search for lower states, in the DFT code (161 atoms): 25 s on one H100.", "HSE06 saddle search and search for lower states, in the DFT code (161 atoms): 19,331 s on 8 vCPUs (Intel Xeon).", "PBEsol relaxation and search for lower states of the perfect supercell, in the DFT code (160 atoms): 53 s on 8 vCPUs (AMD EPYC).", "PBEsol relaxation and search for lower states, in the DFT code (161 atoms): 178 s on 8 vCPUs (Intel Xeon).", "PBEsol saddle search and search for lower states, in the DFT code (161 atoms): 1,158 s on 8 vCPUs (Intel Xeon)."]}